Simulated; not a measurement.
{"property": "binding energies and charge levels of a defect pair", "host": "bulk 2H-WSe₂", "formula": "WSe2", "space_group": "P6_3/mmc", "defect": "Mo on a site of W next to a vacancy of Se", "symbol": "Mo_W–v_Se", "method": "The defects' values and the gaps are calculated by DFT, and not measured. The main ones are the hybrid HSE06's, with r²SCAN's beside them where those were obtained. The program is the DFT code, a plane-wave PAW code, at 420 eV, with one mean-value k-point in each supercell. In every functional the cell is held at the measured lattice, and the host's sites and the distances between them are r²SCAN's. At each charge r²SCAN relaxed many starts in the small cell (sites, bonds made or broken, spins and random moves), and the best of those in the main cell. HSE06 then relaxed the best few at the charges that might be stable, with further starts where a carrier might settle on one atom. Charged cells have Kumagai and Oba's correction (Phys. Rev. B 89, 195205), by our own code, with the static permittivity. Band edges are the perfect crystal's in the same functional, a hybrid's from a coarse mesh plus r²SCAN's change to a fine one, and they aren't shifted to the measured gap. As a check of the size, r²SCAN's lowest structures were relaxed again in the large cell. There is no spin–orbit coupling, dispersion term or vibrational energy. Each run's spin is collinear and fixed. Open shells with no net spin were tried only on dangling bonds in a covalent crystal, or where some moments had turned over by themselves. Holes on separate anions were mostly tried only with parallel spins, so their net spin is undecided.", "known_error": "Against 60 measured levels of pairs, most of them in Si and none a deep one in an oxide, this method's HSE06 missed by 0.09 eV on average and by at most 0.42, so close levels or spins may be in the wrong order, and 14 of the 60 came out metastable or at or beyond a band's edge. Against 18 measured binding energies HSE06 missed by 0.21 eV on average and by at most 0.74, nearly always binding too strongly. Other functionals' values weren't checked against measurements. Levels in wide-gap oxides and nitrides are probably less sure, since they move with the share of exact exchange. The large cell moved about 95% of r²SCAN's levels and bindings by 0.09 eV or less, though it tends to move a layered host's further. Searching 61 defects again, with three times the random moves, found a lower state in HSE06 for 5 of them, by 0.2 to 0.5 eV, and at 7 of 183 stable charges.", "definitions": "The two parts are nearest neighbours of their kinds of site, and an interstitial lies beside its partner or on an atom beside it. A binding energy is the separate parts' energy less the pair's, so it's positive where they attract. At a fixed charge the parts share it in the cheapest way that their counted states allow, which may leave a hole (h⁺) or an electron (e⁻) to the crystal. At a given Fermi level each has its own stable charge, and electrons come and go at that level. A neutral defect is the lowest of its neutral state and its charged ones with their carriers given to the crystal, at the band's edge or self-trapped. Each charge has the lowest sites, shape and spin that were found for it, so a level may join states on unlike sites. Levels are thermodynamic. Stable charges, structures and unlabelled values are HSE06's. A level at or just beyond an edge is of a localised state, and may lie inside the real gap, above all where HSE06's is too narrow. Another functional's values are for the same charges, from its own valence band, and may lie outside its own gap. They're left out where no such state was obtained in it, or its lowest isn't counted. A state isn't counted if a carrier has over 30% of its weight spread on the far half of the atoms, so shallow, hydrogen-like levels are missing, and such a donor or acceptor shows as charged across the gap. Nor is one in which the host breaks down at an extreme charge, by joining its anions with more holes than the parts bring or by further atoms leaving their sites, though most that have a milder charge's shape do count, as do most pairs with v_O at +2. Such states weren't searched in full. A state's energy is its cell's less the perfect cell's, with its electrons exchanged at the valence band's top and no reservoir for its atoms. Its nearest atoms are in Å from its middle. An atom's moment is the spin in its share of the cell, which can be a neighbour's dangling bond's. A small v is a vacancy.", "notes_with_values_in_HSE06_unless_they_name_another_method": [], "band_gap_eV": {"HSE06": 1.45, "r2SCAN": 1.1}, "binding_energies": {"at_fixed_charge": [{"reaction": "Mo_W(0) + v_Se(0) → Mo_W–v_Se(0)", "binding_eV": {"HSE06": -0.03, "r2SCAN": -0.03, "r2SCAN_in_the_large_cell": -0.03}}, {"reaction": "Mo_W(0) + v_Se(-1) → Mo_W–v_Se(-1)", "binding_eV": {"HSE06": 0.2, "r2SCAN": 0.15, "r2SCAN_in_the_large_cell": 0.14}}], "by_fermi_level_in_HSE06": [{"fermi_level": "the valence band's top", "reaction": "Mo_W(0) + v_Se(0) → Mo_W–v_Se(0)", "binding_eV": {"HSE06": -0.03}}, {"fermi_level": "mid-gap", "reaction": "Mo_W(0) + v_Se(0) → Mo_W–v_Se(0)", "binding_eV": {"HSE06": -0.03}}, {"fermi_level": "the conduction band's bottom", "reaction": "Mo_W(0) + v_Se(-1) → Mo_W–v_Se(-1)", "binding_eV": {"HSE06": 0.2}}], "between_neutral_defects_in_HSE06": {"binding_eV": {"HSE06": -0.03}, "with_their_carriers_in_the_crystal": []}, "further_apart_in_r2SCAN": {"charge": 0, "about": "Some pairings beyond nearest neighbours, on the nearest pair's kinds of site, each relaxed once at its spin, with no search. A negative energy means that it's bound more strongly.", "pairings": [{"sites_apart_Å": 4.14, "energy_above_the_nearest_pair_eV": {"r2SCAN": -0.01}}, {"sites_apart_Å": 4.81, "energy_above_the_nearest_pair_eV": {"r2SCAN": -0.03}}, {"sites_apart_Å": 5.28, "energy_above_the_nearest_pair_eV": {"r2SCAN": -0.05}}]}}, "stable_charges_in_HSE06": [0, -1], "charge_transition_levels": [{"transition": "(0/-1)", "above_valence_band_eV": {"HSE06": 0.93, "r2SCAN": 0.8, "r2SCAN_in_the_large_cell": 0.79}, "below_conduction_band_in_HSE06_eV": 0.52}], "parts_alone": {"Mo_W": {"stable_charges_in_HSE06": [0], "charge_transition_levels": []}, "v_Se": {"stable_charges_in_HSE06": [0, -1], "charge_transition_levels": [{"transition": "(0/-1)", "above_valence_band_eV": {"HSE06": 1.15, "r2SCAN": 0.97, "r2SCAN_in_the_large_cell": 0.95}, "below_conduction_band_in_HSE06_eV": 0.3}]}}, "states": [{"method": "HSE06", "charge": 0, "stable_for_fermi_levels_eV": [0.0, 0.93], "net_spin_μB": 0, "structure": "One Mo lies on a 6-fold site of W, with 5 Se at 2.48 to 2.52 Å and 2 W at 3.09 to 3.10 Å. A 3-fold site of Se is empty, 2.48 Å from the Mo.", "energy_eV": {"HSE06": 10900.852}, "of_which_Kumagai_Oba_correction_eV": 0, "nearest_atoms": ["Mo 0.78 -0.45 0.86", "Se -0.76 0.45 2.59", "W -2.32 -0.43 0.87", "W -0.78 2.23 0.87", "Se 0.88 -2.36 2.47", "Se 2.49 0.42 2.47", "Se 2.41 0.45 -0.83", "Se 0.83 -2.32 -0.83", "Se -2.36 -2.30 -0.82", "Se 0.81 3.20 -0.83", "Se -3.95 0.45 -0.83", "Se -2.37 3.21 -0.83", "W -0.76 -3.31 0.82", "W 2.48 2.32 0.82", "W 4.13 -0.50 0.79", "W 2.50 -3.33 0.79"]}, {"method": "HSE06", "charge": -1, "stable_for_fermi_levels_eV": [0.93, 1.45], "net_spin_μB": 1, "structure": "One Mo lies on a 6-fold site of W, with 5 Se at 2.49 to 2.52 Å and 2 W at 3.19 Å. A 3-fold site of Se is empty, 2.58 Å from the Mo. Its largest moments, in μB, are 0.79 on Mo, 0.12 on W and 0.10 on W.", "energy_eV": {"HSE06": 10901.781}, "of_which_Kumagai_Oba_correction_eV": 0.273, "nearest_atoms": ["Mo 0.82 -0.47 -0.88", "W -2.37 -0.35 -0.84", "W -0.88 2.23 -0.84", "Se -0.77 0.45 -2.56", "Se 0.84 -2.39 -2.47", "Se 2.49 0.47 -2.47", "Se 2.39 0.46 0.85", "Se 0.80 -2.30 0.85", "Se -2.40 -2.25 0.84", "Se 0.75 3.21 0.84", "Se -4.00 0.50 0.87", "Se -2.43 3.23 0.87", "W -0.80 -3.29 -0.79", "W 2.45 2.35 -0.79", "W 4.10 -0.47 -0.78", "W 2.46 -3.32 -0.78"]}, {"method": "HSE06", "charge": -2, "stable_for_fermi_levels_eV": null, "net_spin_μB": 0, "structure": "One Mo lies on a 6-fold site of W, with 5 Se at 2.48 to 2.52 Å. A 3-fold site of Se is empty, 2.63 Å from the Mo.", "energy_eV": {"HSE06": 10903.522}, "of_which_Kumagai_Oba_correction_eV": 0.804}], "search": {"charges_tried": [-4, -3, -2, -1, 0, 1, 2], "r2SCAN_relaxations_in_the_small_cell": 216, "r2SCAN_relaxations_in_the_main_cell": 10, "HSE06_relaxations": 3}, "host_crystal": {"lattice": "measured (Schutte et al., Journal of Solid State Chemistry, 1987, doi:10.1016/0022-4596(87)90057-0), with the atoms relaxed in r²SCAN", "primitive_cell_Å": ["3.2820 0.0000 0.0000", "-1.6410 2.8423 0.0000", "0.0000 0.0000 12.9600"], "atoms_Å": ["W 0.0000 1.8949 3.2400", "W 1.6410 0.9474 9.7200", "Se 0.0000 1.8949 8.0526", "Se 1.6410 0.9474 4.9074", "Se 1.6410 0.9474 1.5726", "Se 0.0000 1.8949 11.3874"], "static_permittivity_in_r2SCAN_xx_yy_zz": [14.7, 14.7, 6.8], "supercells": {"small": {"atoms": 72, "nearest_image_Å": 11.4}, "main": {"atoms": 120, "nearest_image_Å": 13.1, "matrix": [[0, -4, 0], [1, 0, 1], [-5, -3, 0]], "k_point": [0.23, 0.27, 0.25]}, "large": {"atoms": 240, "nearest_image_Å": 18.3}}}, "run_times": ["search of many r²SCAN relaxations, four at a time, in the small cell, 11 runs (71 to 72 atoms): 1,038 to 2,954 s each on 16 vCPUs (AMD EPYC).", "r²SCAN relaxation, in the main cell, 17 runs: 88 to 652 s each on 8 vCPUs (AMD EPYC).", "HSE06 band edges, in the primitive cell (6 atoms): 15 s on 32 vCPUs (AMD EPYC).", "r²SCAN band edges, in the primitive cell, 2 runs (6 atoms): 6 to 10 s each on 32 vCPUs (AMD EPYC).", "HSE06 relaxation, in the main cell, 4 runs: 8 to 19 s each on one H100.", "r²SCAN relaxation, in the large cell, 3 runs: 6 to 14 s each on one H100."]}